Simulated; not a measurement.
{"formula": "Ag3SbSe4", "space_group": "Pmn2_1", "property": "point defect", "of": {"defect": "Ag vacancy", "site": ["Ag", "4b", 0.203, 0.2804, 0.3669]}, "method": {"name": "r²SCAN+rVV10 supercell at one k-point, searched from several starting structures in PBEsol, corrected for its size, and set against HSE06's band edges", "program": "VASP 6.6.1, with our DFT code for the band edges and the permittivity, and pydefect 0.10.1 for the correction"}, "notes": ["The remaining notes are on the crystal's structure and ground state.", "r²SCAN+rVV10 puts Cu's and Ag's filled d levels too high, so such a compound's gap is typically 0.6 to 1.1 eV too narrow, and can close."], "caution": "Some of these results are doubtful; see the notes after them.", "structure": {"cell": {"a": 8.137, "b": 7.531, "c": 6.805}, "sites": [["Ag", "2a", 0, 0.1641, 0], ["Ag", "4b", 0.203, 0.2804, 0.3669], ["Sb", "2a", 0, 0.8039, 0.3981], ["Se", "2a", 0, 0.0964, 0.5783], ["Se", "2a", 0, 0.8192, 0.0285], ["Se", "4b", 0.2454, 0.6238, 0.5025]], "relaxed_in": "r²SCAN+rVV10", "starting_structure": "a guess, made by putting other elements into another crystal's structure, and relaxing or resizing it with learned potentials"}, "values": {"host_band_gap_eV": 0.88, "stable_charges": [0, -1], "transition_levels": [{"charges": "0/-1", "above_valence_band_eV": 0.05, "below_conduction_band_eV": 0.83, "kind": "shallow acceptor"}], "formation_energy_with_fermi_level_at_valence_band_top_eV": {"0": 0.83, "-1": 0.88}, "formation_energy_with_fermi_level_in_mid_gap_eV": 0.44, "growth_for_these_energies": {"favours_the_defect": "most", "chemical_potentials_from_elements_at_0_K_eV": {"Ag": -0.16}, "in_equilibrium_with": ["the phases into which the crystal would decompose, in its place", "solid AgSe₂ (structure by analogy)", "solid Ag₂Se from the Materials Project"]}}, "ground_state": {"method": "r²SCAN+rVV10", "program": "our DFT code", "energy_above_hull_meV_per_atom": 46, "magnetic_order": "none"}, "notes_on_the_results": {"notes": ["Charges from +1 to −1 were calculated, in a supercell of 48 atoms whose images lie 10.2 Å apart. There, at one mean-value k-point, away from Γ, VASP relaxed seven defect structures with PBEsol, and then, with r²SCAN+rVV10, the best at each charge that the defect held. A relaxation stops, often at its first step in the second functional, once it is predicted to gain under 4 meV more in the first or 8 meV in the second, and that gain is counted. One that runs out of steps may have up to 50 meV left. The size correction (after Kumagai and Oba) uses a static permittivity of 11.6 to 12.3 by axis, from our DFT code's perturbation theory with r²SCAN. That functional gives this crystal a direct gap of only 0.37 eV, so the permittivity is a rough one, from a coarse k-mesh that avoids the points of high symmetry. Of two sites it is on the one that is lowest at a charge of −1, by 0.04 eV in PBEsol. Its other charges were started only there, and on another site its levels may differ.", "Aligned by the mean electrostatic potential, HSE06's valence-band top lies 0.34 eV below r²SCAN+rVV10's, and its conduction-band bottom 0.21 eV above r²SCAN+rVV10's, whose gap is 0.32 eV with the supercell's settings. These values leave out spin–orbit coupling, which hardly changes the ground state's gap. Unless it is said below, a deep level stays put while those edges move, so its depth changes by that edge's shift.", "The level (0/−1) is shallow: no deeper state of its hole was found by a search that began in PBEsol, and a hydrogen-like model with a calculated band mass of 0.5 free-electron masses binds it by roughly 0.047 eV.", "At a charge of −1, its 4 nearest Se (at first 2.59 to 2.77 Å away) move by 0.1 to 0.6 Å inwards, and its nearest Ag (at first 3.12 Å away) moves about 0.05 Å inwards.", "These energies put the crystal 46 meV per atom above its competing phases of other formulas, so it is taken as level with them, which narrows the chemical potentials' range or fixes them.", "The remaining notes are on the crystal's structure and ground state.", "The crystal's relaxation moved far from the starting structure.", "The ground state's band edges weren't searched for again with spin–orbit coupling, so its gap with that may be too wide."], "on_the_method": {"known_error": "This sort of defect wasn't checked systematically, but donors' levels deeper than 0.1 eV were 0.4 eV from measured ones on average, and anion vacancies' 0.6 eV; formation energies were 0.5 eV off for Schottky and Frenkel pairs, nearly all in halides, and a like calculation of neutral oxygen vacancies was 0.8 eV off."}}, "run_times": {"this_property": ["Our DFT code, r²SCAN single point, 2 runs (16 atoms): 21 s (24 k-points) and 41 s (96 k-points) on 4 vCPUs (AMD EPYC).", "Our DFT code, r²SCAN single point with band energies (16 atoms, 54 k-points, bands at 63 k-points): 28 s on 16 vCPUs (AMD EPYC).", "Our DFT code, r²SCAN single point with band energies, 2 runs (16 atoms, 54 k-points): 34 s (bands at 9 k-points) and 35 s (bands at 7 k-points) on 4 vCPUs (AMD EPYC).", "Our DFT code, HSE06 single point with band energies (16 atoms, 36 k-points, bands at 2 k-points): 5.0 min on 16 vCPUs (AMD EPYC).", "Our DFT code, HSE06 single point (16 atoms, 36 k-points): 5.2 min on 16 vCPUs (AMD EPYC).", "Our DFT code, r²SCAN single point with band energies (16 atoms, 54 k-points, bands at 4 k-points): 24 s on 4 vCPUs (AMD EPYC).", "Our DFT code, r²SCAN DFPT permittivity and Born charges with their ground state (16 atoms, 24 k-points): 6.6 min on 16 vCPUs (AMD EPYC).", "Our DFT code, r²SCAN DFPT Γ-point phonons with their ground state (16 atoms, 24 k-points): 52 min on 16 vCPUs (AMD EPYC).", "pydefect, finite-size charge corrections, 6 runs: 2 to 4 s each on 4 vCPUs, summing to 14 s.", "Its runs, timed or not, include those on the perfect crystal, and any on an element, but not those behind its hull of competing phases."]}}